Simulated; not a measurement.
{"formula": "Cd2TeSe", "space_group": "P-4m2", "property": "point defect", "of": {"defect": "Li on Cd's site"}, "method": {"name": "HSE06 supercell at one k-point, with the atoms held where r²SCAN+rVV10 left them after a search in PBEsol, and corrected for its size", "program": "VASP 6.6.1, with our DFT code for the band gap and the permittivities, and pydefect 0.10.1 for the correction", "known_error": "Only two deep acceptors' levels were checked, which were 0.06 and 0.13 eV deeper than measured."}, "notes": ["Charges from +1 to −1 were calculated, in a supercell of 48 atoms whose images lie 11.8 Å apart. There, at one mean-value k-point, away from Γ, VASP relaxed ten defect structures with PBEsol, and then, with r²SCAN+rVV10, the best at each charge that the defect held. A relaxation stops, often at its first step in the second functional, once it is predicted to gain under 4 meV more in the first or 8 meV in the second, and that gain is counted. One that runs out of steps may have up to 50 meV left. The size correction (after Kumagai and Oba) uses a static permittivity of 10.3 to 10.4 by axis.", "Only the nearest neighbours are listed, so longer bonds may be left out.", "A shallow level's depth isn't the hybrid's own, since the model takes its mass and permittivity from the study in r²SCAN.", "The remaining notes are on the crystal's structure and ground state.", "Without spin–orbit coupling, a narrow gap in r²SCAN+rVV10 of a compound of Sb, Te, Hg or Tl can be too wide as well as too narrow.", "With spin–orbit coupling a gap in r²SCAN+rVV10 is usually too narrow, so it needn't be nearer the real one than the gap without."], "caution": "Some of these results are doubtful; see the notes after them.", "values": {"host_band_gap_eV": 1.35, "stable_charges": [0, -1], "transition_levels": [{"charges": "0/-1", "above_valence_band_eV": 0.06, "below_conduction_band_eV": 1.29, "kind": "shallow acceptor"}]}, "structure": {"cell": {"a": 4.47, "c": 6.284}, "sites": [["Cd", "2g", 0, 0.5, 0.2679], ["Te", "1a", 0, 0, 0], ["Se", "1c", 0.5, 0.5, 0.5]], "relaxed_in": "r²SCAN+rVV10", "starting_structure": "a calculated one from the Materials Project"}, "ground_state": {"method": "r²SCAN+rVV10", "program": "our DFT code", "energy_above_hull_meV_per_atom": 15, "magnetic_order": "none"}, "notes_on_the_results": {"notes": ["VASP then ran HSE06 on two of the defect's structures and on the perfect cell, with the atoms held. Those are the states that were stable in r²SCAN or might become so, and the hybrid hasn't tested any other charge. The valence-band top is the perfect cell's highest level, moved by r²SCAN's step from its k-point to the true top, and the gap of 1.4 eV is HSE06's by our DFT code. These values leave out spin–orbit coupling, which narrows the ground state's gap by 0.22 eV.", "As the Fermi level rises through the gap, the defect's charge goes from 0 to −1. (0/−1) is shallow: no deeper state of its hole was found, and a hydrogen-like model with a calculated band mass of 0.47 free-electron masses binds it by roughly 0.06 eV. No positive state was found to be stable in the gap.", "Counting from the valence-band top, the study from r²SCAN+rVV10's energies, in the same gap, has (0/−1) shallow, about 0.06 eV from the valence-band top by a hydrogen-like model.", "At a charge of −1, it has 2 Se at 2.56 Å and 2 Te at 2.73 Å, where Cd had 2 Se at 2.67 Å and 2 Te at 2.80 Å.", "In HSE06 some of the charge is in a band at a charge of 0, so that state is left out.", "These further numbers aren't settled. A state at a charge of 0 isn't counted, since some of the charge is in a band. If it is counted, then by HSE06's own states, at 0 and −1, (0/−1) lies 0.21 eV above the valence-band top. The energy of so spread a hole depends on the cell. At its one k-point, the perfect crystal's highest filled level lies 0.08 eV below the valence-band top, and the hole gains up to 0.09 eV by exchange with itself."]}, "run_times": {"this_property": ["Our DFT code, r²SCAN single point, 2 runs (4 atoms): 7 s (72 k-points) and 9 s (294 k-points) on 4 vCPUs (AMD EPYC).", "Our DFT code, r²SCAN single point with band energies, 3 runs (4 atoms, 245 k-points): from 7 s (bands at 3 k-points) to 16 s (bands at 100 k-points) on 4 vCPUs (AMD EPYC), summing to 33 s.", "Our DFT code, HSE06 single point (4 atoms, 108 k-points): 19 s on 16 vCPUs (AMD EPYC).", "Our DFT code, r²SCAN DFPT Γ-point phonons, permittivity and Born charges with their ground state (4 atoms, 245 k-points, 1,296-point k-mesh for the density and further k-points of its own for the field's response): 25 s on 16 vCPUs (AMD EPYC).", "pydefect, finite-size charge corrections, 10 runs: 1 to 3 s each on 4 vCPUs (AMD EPYC), summing to 19 s.", "Its runs, timed or not, include those on the perfect crystal, and the semilocal search for the defect's structures."]}}